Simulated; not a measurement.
{"formula": "Ta2MnRh", "space_group": "P4/mmm", "property": "magnetocrystalline anisotropy and orbital moments", "method": {"name": "r²SCAN with spin–orbit coupling, in the projected form, by second variation, summed by tetrahedra", "program": "dft", "known_error": "On 20 ferromagnetic metals in our tests, given their measured structures and orders, it had the measured easy direction for 16 and the anisotropy constant within a factor of two for 10, but another order can reverse its sign. r²SCAN has no unique form for spins that can tilt. On 60 random magnets with small cells, in the DFT code but with smearing, older PAW data and coarser k-meshes, the spin–orbit part in its multicollinear form, which we trust less, differed from the projected form's by a median of 21%, and had the other sign for 6. In the projected form, second variation came within 10% of self-consistent runs for 56 of the 58 of those that had both."}, "notes": ["The anisotropy field is 2K/M, the magnetic hardness is √(K/μ₀M²), and the bound on the energy product is for a coercivity as large as that field.", "With so heavy an element, second variation can be a third off a self-consistent result.", "The anisotropy is for 0 K, and includes the dipolar energy. We haven't tested the orbital moments against measurements.", "The remaining notes are on the crystal's structure and ground state.", "r²SCAN can give a metal moments that are too large, or that the real one lacks, and can choose the wrong order."], "structure": {"cell": {"a": 2.878, "c": 7.613}, "sites": [["Ta", "2g", 0, 0, 0.2518], ["Mn", "1c", 0.5, 0.5, 0], ["Rh", "1d", 0.5, 0.5, 0.5]], "relaxed_in": "r²SCAN", "starting_structure": "a calculated one from the Alexandria database"}, "values": {"anisotropy_constant_MJ_per_m3": 1.07, "anisotropy_energy_meV_per_magnetic_atom": 0.42, "easy_axis": "c", "direction_is_clear_of_the_k_point_error": true, "anisotropy_field_T": 5.6, "magnetic_hardness_parameter": 2.4, "bound_on_the_energy_product_kJ_per_m3": 46, "spin_magnetisation_T": 0.48, "orbital_moments_μB": {"spins along c": {"Ta": -0.007, "Mn": -0.014, "Rh": 0.0}, "spins along a": {"Ta": -0.001, "Mn": -0.003, "Rh": 0.009}}}, "ground_state": {"method": "r²SCAN", "program": "dft", "energy_above_hull_meV_per_atom": 129, "magnetic_order": "ferromagnetic"}, "notes_on_the_results": {"notes": ["Spin–orbit coupling is added to the collinear state by second variation. In r²SCAN the spin moments within atomic spheres are Ta −0.19, Mn 3.31, Rh −0.09 μB.", "The easy axis is c. Spins at right angles to it, along a, cost 0.42 meV per magnetic atom more, so K = 1.07 MJ/m³, to within about 0.11 from the k-points and how they are summed. Within the plane, a is easier than [110] by 0.05 meV per magnetic atom.", "In meV per magnetic atom, the energy along a less that along c is made of +0.45 from spin–orbit coupling in second variation with smearing, +0.08 from removing the smearing and −0.11 from the dipolar fields between the atoms (without a sample's shape). Half the change in each element's spin–orbit energy is Ta +0.33, Mn −0.13, Rh −0.07. That splits what two elements cause together equally between them, and would add up to the first part if second order were exact. Here the shares add up to +0.13, which is far from it, so they are at best a rough guide to which element causes the anisotropy.", "Orbital moments are means over a site's atoms, projected on orthogonalised (Löwdin) atomic orbitals, in second variation, and positive where parallel to the atom's spin.", "The dipolar part is summed over the spin density of the run without spin–orbit coupling. It leaves out each atom's field on itself, taking an atom to be all the points that lie nearest to it.", "In its projected form, r²SCAN sees the spin density only along the direction that is being tested, so a tilt of the spins away from that direction has no exchange field.", "By the DFT code's own check, second variation's spin–orbit part may be off even in sign, through terms of higher order in the coupling or too coarse a k-mesh.", "The finest k-mesh has 22,815 points. The directions' energies are summed on it by tetrahedra, which have no smearing but converge more slowly with the k-mesh. The density, the spin and orbital moments and the elements' shares have a Gaussian smearing of 0.1 eV. The PAW data and the cutoff, of 528 eV, are the defaults of the DFT code."]}, "run_times": {"this_property": ["r²SCAN single point (4 atoms, 845 k-points, spin-polarised): 28 s on 4 vCPUs (Intel Xeon).", "NumPy and SciPy, dipolar sum over the spin density: 2 s on 4 vCPUs (Intel Xeon).", "r²SCAN single point with force-theorem magnetic anisotropy, continued from the converged state, 2 runs (4 atoms, 845 k-points, spin-polarised): 4.4 min (6,760-point k-mesh for the non-self-consistent bands) and 7.7 min (22,815-point k-mesh for the non-self-consistent bands) on 4 vCPUs (Intel Xeon).", "Together these used 50 vCPU-minutes."]}}